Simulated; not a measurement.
{"formula": "BaCu5GaP2", "space_group": "P4/mmm", "property": "electric field gradients and quadrupole couplings", "method": {"name": "r²SCAN", "program": "dft", "known_error": "In our tests on 74 crystals, 83 quadrupole couplings of various elements lay typically 10% from the measured ones, and within 25% four times in five, though small ones can be far off."}, "notes": ["The gradients are for atoms at rest. Vzz is the tensor's principal value of largest size. A coupling is the size of eQVzz/h, for the isotope's tabulated quadrupole moment Q (Stone, IAEA, INDC(NDS)-0833, 2021). A site's number counts its element's sites in the structure's order."], "caution": "Some of these results are doubtful; see the notes after them.", "values": {"sites": {"Ba": {"Vzz_1e21_V_per_m2": -5.18, "asymmetry": 0.0, "isotope": "137Ba", "quadrupole_coupling_size_MHz": 29.5, "highest_NQR_line_MHz": 14.8}, "Cu1": {"Vzz_1e21_V_per_m2": -0.4, "asymmetry": 0.0, "Vzz_axis": "along c (towards a neighbouring P)", "isotope": "63Cu", "quadrupole_coupling_size_MHz": 2.11, "highest_NQR_line_MHz": 1.05}, "Cu2": {"Vzz_1e21_V_per_m2": -4.15, "asymmetry": 0.66, "Vzz_axis": "at right angles to c", "isotope": "63Cu", "quadrupole_coupling_size_MHz": 22.1, "highest_NQR_line_MHz": 11.8}, "Ga": {"Vzz_1e21_V_per_m2": null}, "P": {"Vzz_1e21_V_per_m2": 4.11, "asymmetry": 0.0}}}, "structure": {"cell": {"a": 4.01, "c": 9.088}, "sites": [["Ba", "1a", 0, 0, 0], ["Cu", "1d", 0.5, 0.5, 0.5], ["Cu", "4i", 0, 0.5, 0.3266], ["Ga", "1b", 0, 0, 0.5], ["P", "2h", 0.5, 0.5, 0.2032]], "relaxed_in": "r²SCAN", "starting_structure": "a calculated one, made by putting other elements into a structure from the Materials Project or the Crystallography Open Database and relaxing it with the learned potential PET-OMat"}, "ground_state": {"method": "r²SCAN", "program": "dft", "energy_above_hull_meV_per_atom": 0, "magnetic_order": "none"}, "notes_on_the_results": {"notes": ["In 10²¹ V/m², Vzz comes out as +0.19 (asymmetry 0.00) at Ga. That isn't given as a value, since it changes much with the k-points.", "By Löwdin's projections, Cu1's d orbitals hold 9.75 electrons, and dxy + dx²−y² − (dxz + dyz)/2 − dz² is 0.00, with z along the axis of Vzz; Cu2's d orbitals hold 9.71 electrons, and dxy + dx²−y² − (dxz + dyz)/2 − dz² is +0.04, with z along the axis of Vzz. These counts move charge from anions to cations, so they compare only between sites with like neighbours, and to about 0.03 electron. A positive imbalance makes Vzz more positive, but uneven p orbitals, which aren't counted, often outweigh it.", "At Ba and P, a coarser mesh of k-points may change the gradient by up to a quarter, or by 0.04 × 10²¹ V/m² where it is small."]}, "run_times": {"this_property": ["r²SCAN single point with electric field gradients (9 atoms, 2,700 k-points): 20 s on 16 vCPUs (AMD EPYC).", "r²SCAN single point with electric field gradients (9 atoms, 1,210 k-points): 30 s on 4 vCPUs (AMD EPYC).", "r²SCAN single point (9 atoms, 576 k-points): 24 s on 4 vCPUs (AMD EPYC).", "Together these used 8.9 vCPU-minutes."]}}